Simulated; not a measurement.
{"formula": "HfSnCl6", "space_group": "P-31c", "property": "band gap", "method": {"name": "HSE06, without phonons or spin–orbit coupling, but for the values that name the coupling", "program": "dft"}, "notes": ["HSE06's band edges were sought on its k-mesh, at points where the ground state's bands lie at or near their edges, and where its own levels pointed to a narrower gap. So a place that symmetry doesn't fix is usually taken from those bands, and is only rough.", "The change that spin–orbit coupling makes to the gap is from HSE06 made self-consistent with it.", "Coordinates of k are in the reciprocal axes of the conventional cell."], "values": {"band_gap_eV": 4.17, "gap_type": "indirect", "valence_top_at": "near k = (0.67, −0.33, 0.37)", "conduction_bottom_at": "near k = (0.17, 0.17, 0.42)", "least_direct_gap_eV": 4.21, "least_direct_gap_at": "near k = (0.18, 0.18, 0.38)", "band_gap_with_spin_orbit_eV": 4.09, "least_direct_gap_with_spin_orbit_eV": 4.13}, "structure": {"cell": {"a": 6.861, "c": 11.44}, "sites": [["Hf", "2c", "1/3", "2/3", 0.25], ["Sn", "2a", 0, 0, 0.25], ["Cl", "12i", 0.0416, 0.3728, 0.1261]], "relaxed_in": "r²SCAN+rVV10", "starting_structure": "a calculated one from the Open Quantum Materials Database"}, "ground_state": {"method": "r²SCAN+rVV10", "program": "dft", "energy_above_hull_meV_per_atom": 7, "band_gap_eV": 3.45, "band_gap_with_spin_orbit_eV": 3.35, "magnetic_order": "none"}, "notes_on_the_results": {"on_the_method": {"known_error": "In our tests on ten ionic halides to which it gave 4 to 6 eV, HSE06 was 1.1 to 2.6 eV narrower than the measured band gap."}}, "run_times": {"this_property": ["HSE06 single point with band energies, 2 runs (16 atoms): 45 s (12 k-points, bands at 3 k-points) and 57 s (18 k-points, bands at 7 k-points) on 16 vCPUs (Intel Xeon).", "HSE06+SOC single point with band energies (16 atoms, 12 k-points, bands at 3 k-points): 2.4 min on 32 vCPUs (Intel Xeon).", "Together these used 1.7 vCPU-hours."]}}